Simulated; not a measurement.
{"formula": "C7H9N", "space_group": "C2/c", "property": "relaxed structure and formation energy", "method": {"name": "r²SCAN+rVV10", "program": "dft", "known_error": "On molecular and organic crystals with hydrogen in our tests, none with a Hubbard U, it put 14 formation energies 0.1 eV per atom below their measured enthalpies, and made volumes 5% too small, on average. Its competing phases and elements may have used any of our builds. Put on one zero, their energies agreed within 0.13 meV per atom in nine of ten, but about one magnetic run in fifty ended in another state."}, "notes": ["The hull is built from a list of measured and predicted phases of these elements, in the same method. Most of those were relaxed by a learned potential and then loosely by DFT, which in a few left the potential's cell as it was.", "The formation energy leaves out zero-point energy, which matters with so much hydrogen.", "The cohesive energy is relative to free atoms, and not to free molecules.", "An organic compound can lie far above the hull and still keep, since its bonds change only over high barriers.", "The groups are judged by their atoms' distances, and leave out bonds to metals.", "A label such as C1 counts that element's sites, in the structure's order.", "The formation energy is relative to graphite, H₂ molecules and N₂ molecules.", "Our list of phases has no other structure of this formula, so none was compared.", "In a crystal of molecules, the gap in r²SCAN+rVV10 was typically 35 to 45% narrower than by G₀W₀ in our tests."], "values": {"formation_energy_eV_per_atom": -0.072, "energy_above_hull_meV_per_atom": 128, "cohesive_energy_eV_per_atom": 4.76, "band_gap_eV": 3.84, "gap_is_direct": false, "least_direct_gap_eV": 4.1, "density_g_per_cm3": 1.21, "volume_Å3_per_atom": 8.62, "magnetic_order": "none", "covalent_groups_of_non_metals_per_formula_unit": {"C7H9N": 1}, "dimensions_of_bonding": 0, "is_polar": false, "nearest_neighbours_Å": {"C–H": 1.09, "C–N": 1.33, "C–C": 1.39}, "neighbours": {"C1": "1 H at 1.09 Å and 2 C at 1.39 Å (C–C–C 120°)", "C2": "1 H at 1.09 Å, 1 N at 1.33 Å and 1 C at 1.40 Å (N–C–C 124°)", "C3": "3 C (1 at 1.39, 1 at 1.40 and 1 at 1.50 Å)", "C4": "3 H at 1.09 Å and 1 C at 1.50 Å", "H1, H2, H3, H4 and H5": "1 C at 1.09 Å", "N": "2 C at 1.33 Å (118° apart)"}, "lowest_mixture_of_other_formulas": [{"formula": "CH4", "space_group": "I-43m", "share_of_atoms": 0.441, "formation_energy_eV_per_atom": -0.258, "structure_is_from": "the Materials Project"}, {"formula": "C", "share_of_atoms": 0.324}, {"formula": "NH3", "space_group": "P2_13", "share_of_atoms": 0.235, "formation_energy_eV_per_atom": -0.365, "structure_is_from": "the Materials Project"}], "energy_above_that_mixture_meV_per_atom": 128}, "measured": ["Measured at 150 K: a = 13.597 Å, b = 6.285 Å, c = 9.724 Å and β = 129.68° (Bond and Davies, Acta Crystallographica E, 2002; COD 2200844). The relaxed volume is 8.4% smaller. In the measured cell, the relaxed fractional coordinates put every atom but H within 0.09 Å of its measured place, and every H within 0.22 Å. A measured place of H is often rough, above all where it was found with X-rays, which hardly see H and put it too near the atom that it is bonded to.", "Measured: volume 9.41 Å³/atom (150 K, diffraction)."], "structure": {"cell": {"a": 12.901, "b": 6.223, "c": 9.229, "beta": 127.75}, "sites": [["C", "4e", 0, 0.1156, 0.25], ["C", "8f", 0.0833, 0.2201, 0.9039], ["C", "8f", 0.0886, -0.0039, 0.9127], ["C", "8f", 0.1847, 0.1169, 0.5912], ["H", "4e", 0, 0.2906, 0.25], ["H", "8f", 0.1496, 0.3142, 0.0277], ["H", "8f", 0.1624, 0.0851, 0.686], ["H", "8f", 0.1812, 0.2903, 0.5717], ["H", "8f", 0.2151, 0.4384, 0.3429], ["N", "4e", 0, 0.669, 0.25]], "relaxed_in": "r²SCAN+rVV10", "before_relaxation": {"source": "a measured one from the Crystallography Open Database", "space_group": "C2/c", "cell": {"a": 13.597, "b": 6.285, "c": 9.724, "beta": 129.68}, "sites": [["C", "4e", 0, 0.1042, 0.25], ["C", "8f", 0.0808, 0.2267, 0.9005], ["C", "8f", 0.0856, 0.006, 0.9093], ["C", "8f", 0.1789, 0.1065, 0.5852], ["H", "4e", 0, 0.263, 0.25], ["H", "8f", 0.139, 0.307, 0.01], ["H", "8f", 0.1596, 0.0723, 0.6641], ["H", "8f", 0.172, 0.2605, 0.565], ["H", "8f", 0.234, 0.4401, 0.3589], ["N", "4e", 0, 0.662, 0.25]]}}, "notes_on_the_results": {"notes": ["DFT reaches this structure both by itself and after a learned potential has taken the relaxation's first steps. No distortion of lower symmetry was looked for, except any that an order of spins or orbitals brings, so the crystal may be unstable against one.", "Its volume ends 8% smaller than in the measured structure from which it began. The calculation leaves out thermal and zero-point expansion.", "The strongest bonds, judged by their lengths, form separate C₇H₉N groups, and the shortest contact between those is H–H at 2.33 Å. Between atoms other than H it is C–N at 3.44 Å.", "No moments survive from a start with parallel spins.", "The band gap is indirect, from a point near k = (0.05, 0.49, −0.04) to the zone-boundary point k = (1, 0, 0). The least direct gap lies at the zone-boundary point k = (1, 0, 0). Here k is in the reciprocal axes of the conventional cell."]}, "run_times": {"relaxation_and_ground_state": ["The learned potential PET-MAD, first guess at the structure, which DFT may not use (34 atoms): 17 s on 4 vCPUs (Intel Xeon).", "r²SCAN+rVV10 single point, 2 runs (34 atoms, 36 k-points, spin-polarised): 7 s each on 16 vCPUs (AMD EPYC).", "r²SCAN+rVV10 relaxation, 5 runs (34 atoms): from 4 s (36 k-points, 2 steps) to 18 s (36 k-points, 12 steps) on 16 vCPUs, summing to 57 s.", "r²SCAN+rVV10 single point with band energies, 3 runs (34 atoms, 36 k-points): from 7 s (bands at 15 k-points) to 11 s (bands at 87 k-points) on 16 vCPUs (Intel Xeon), summing to 27 s.", "Together these used 27 vCPU-minutes."]}}